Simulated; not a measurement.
{"material": "amorphous Zr₀.₉La₀.₁O₁.₉₅ on GaN", "family": "amorphous insulators on GaN and silicon carbide", "design": {"channel": "GaN", "host": "Zr", "guest": "La", "share": 0.1, "nitrogen": 0}, "what": "one cell of amorphous Zr₀.₉La₀.₁O₁.₉₅", "formula": "La4Zr31O68", "method": "Quenched from the melt with the learned potential PET-MAD, which also gave the vibrations, and relaxed with its cell in r²SCAN (our DFT code). The gap with vibrations is from one snapshot, so its difference from the gap at rest is noisy. A gap is at Γ. It passes over one filled level for every 20 anions, and up to as many empty ones that are spread over fewer than ten atoms. The optical permittivity is from r²SCAN in VASP.", "check_against_measurements": {"summary": "Barriers for holes were compared with 18 photoemission values from three groups, mostly of simple oxides on GaN. A change of insulator within one group's values was 0.63 eV off, against 1.03 eV for predicting no change, but among the metal oxides alone it was hardly better than predicting no change. Barriers for electrons failed the same check (1.6 eV off, no better than no change), and oxynitrides, the interface's own dipole and the other properties are unchecked.", "properties": {"barrier for holes": {"bar": "missed, with an error in a change of 0.63 eV, where 0.5 was allowed and predicting no change gives 1.03", "least_change_taken_as_resolved": "0.65 eV"}}, "failed": {"barrier for electrons": "an error in a change of 1.63 eV, against a bar of 0.50 and 1.60 for predicting no change"}}, "known_limit": "Against 12 measured cases on GaN and SiC, ten of this method's conduction edges were within about 0.8 eV, as often high as low. MgO's was about 3 eV too low, and that of an oxide of Al and Ti 1.5 eV too high. So a change in the barrier for electrons between insulators was no better than predicting none.", "caveats": ["By our own rule, a cell is partly crystallised if its cations' strongest Bragg peak is over half a perfect crystal's. Glassy ones have 0.15 to 0.4 of it, and some lie between.", "The hybrid's gaps of these glasses can miss those of real films by about 2 eV either way. Silica's is 9.9 eV against a measured 8.9 (Afanas'ev and Stesmans, 2000), and MgO's barriers on GaN are 2.3 eV for holes and 0.1 for electrons, against a measured 1.2 and 2.8 (Supardan and colleagues, 2019)."], "quench_ps": 14.1, "partly_crystallised": false, "density_g_cm3": 5.364, "optical_permittivity_zz": 4.46, "gap_ev": {"r2scan": 4.221, "hse06": 5.308, "dielectric_dependent_pbe0": 5.829, "dielectric_dependent_pbe0_with_vibrations": 5.644}, "cations": {"La": {"anions_around": 8.25, "median_bond_angstrom": 2.569}, "Zr": {"anions_around": 6.548, "median_bond_angstrom": 2.128}}, "largest_force_left_ev_angstrom": 0.035, "structure_from_learned_potential": {"lattice_angstrom": [[11.142, 0.0, 0.0], [0.0, 11.142, 0.0], [0.0, 0.0, 11.142]], "sites_fractional": [["O", 0.693, 0.1058, 0.6206], ["Zr", 0.8575, 0.5399, 0.707], ["Zr", 0.1359, 0.2512, 0.3184], ["O", 0.7934, 0.643, 0.0897], ["Zr", 0.4026, 0.2028, 0.1577], ["O", 0.0278, 0.9133, 0.6022], ["O", 0.9585, 0.6922, 0.6858], ["Zr", 0.4969, 0.3519, 0.9212], ["O", 0.5158, 0.7314, 0.4603], ["O", 0.1718, 0.3951, 0.8509], ["Zr", 0.895, 0.0936, 0.964], ["O", 0.8086, 0.2671, 0.0003], ["O", 0.1703, 0.34, 0.4888], ["O", 0.827, 0.5939, 0.3179], ["Zr", 0.05, 0.8202, 0.7769], ["Zr", 0.7099, 0.2457, 0.1582], ["O", 0.7758, 0.2163, 0.3424], ["O", 0.3579, 0.3726, 0.6736], ["Zr", 0.8654, 0.0107, 0.6398], ["O", 0.0095, 0.7729, 0.9471], ["O", 0.7556, 0.8735, 0.6846], ["Zr", 0.6576, 0.6826, 0.9695], ["O", 0.3017, 0.6974, 0.174], ["O", 0.3998, 0.3936, 0.1488], ["O", 0.5589, 0.2513, 0.2749], ["O", 0.7712, 0.0807, 0.1345], ["O", 0.3432, 0.252, 0.9658], ["O", 0.5816, 0.3387, 0.7614], ["O", 0.8609, 0.0034, 0.4595], ["O", 0.3895, 0.4878, 0.4636], ["Zr", 0.1619, 0.3567, 0.0358], ["Zr", 0.27, 0.5185, 0.7508], ["Zr", 0.3199, 0.2453, 0.5378], ["O", 0.6015, 0.7517, 0.8098], ["O", 0.194, 0.1711, 0.6911], ["O", 0.0096, 0.1425, 0.2609], ["O", 0.3342, 0.2594, 0.3392], ["Zr", 0.6409, 0.1731, 0.4585], ["O", 0.0316, 0.6897, 0.1559], ["Zr", 0.5214, 0.4595, 0.6064], ["O", 0.5045, 0.2899, 0.5063], ["O", 0.8404, 0.3851, 0.812], ["O", 0.8791, 0.8546, 0.2636], ["O", 0.7437, 0.0931, 0.8461], ["O", 0.198, 0.682, 0.8346], ["Zr", 0.4008, 0.5648, 0.0851], ["La", 0.2606, 0.0549, 0.9393], ["O", 0.2818, 0.8492, 0.5397], ["O", 0.2702, 0.8549, 0.0085], ["Zr", 0.6428, 0.9387, 0.8275], ["Zr", 0.4716, 0.4088, 0.3289], ["O", 0.5182, 0.8828, 0.645], ["Zr", 0.0696, 0.4847, 0.5116], ["Zr", 0.9821, 0.5224, 0.221], ["O", 0.371, 0.87, 0.3197], ["Zr", 0.0647, 0.2733, 0.7596], ["O", 0.7935, 0.5989, 0.869], ["O", 0.9643, 0.9763, 0.0753], ["Zr", 0.7422, 0.2518, 0.7281], ["Zr", 0.8755, 0.0386, 0.2809], ["O", 0.2238, 0.5359, 0.0366], ["O", 0.3757, 0.0717, 0.5622], ["O", 0.4007, 0.5016, 0.9008], ["O", 0.0816, 0.6123, 0.3767], ["Zr", 0.8909, 0.8041, 0.0884], ["Zr", 0.1942, 0.0008, 0.5884], ["O", 0.624, 0.4854, 0.4137], ["O", 0.6757, 0.5639, 0.6498], ["La", 0.3001, 0.6751, 0.4108], ["O", 0.2004, 0.5824, 0.594], ["Zr", 0.6446, 0.6743, 0.3227], ["Zr", 0.7993, 0.4194, 0.4024], ["O", 0.9526, 0.9751, 0.8194], ["La", 0.9327, 0.7581, 0.45], ["Zr", 0.6313, 0.7417, 0.6158], ["Zr", 0.4198, 0.8497, 0.1503], ["O", 0.434, 0.6038, 0.6808], ["O", 0.5784, 0.0221, 0.3971], ["O", 0.7411, 0.3308, 0.5612], ["O", 0.4967, 0.5767, 0.2483], ["Zr", 0.1643, 0.7067, 0.0279], ["O", 0.7363, 0.8558, 0.9735], ["O", 0.5607, 0.2344, 0.0468], ["Zr", 0.4519, 0.9247, 0.4764], ["O", 0.1341, 0.4104, 0.2133], ["O", 0.8858, 0.534, 0.5231], ["O", 0.4767, 0.7168, 0.0101], ["O", 0.1718, 0.1153, 0.4526], ["La", 0.3829, 0.7949, 0.7975], ["O", 0.0189, 0.432, 0.6798], ["O", 0.7994, 0.4061, 0.1926], ["O", 0.9174, 0.1834, 0.6911], ["O", 0.4751, 0.9712, 0.8732], ["O", 0.9899, 0.4569, 0.0412], ["O", 0.9775, 0.3858, 0.3673], ["O", 0.0521, 0.203, 0.9336], ["Zr", 0.8142, 0.4536, 0.9913], ["O", 0.592, 0.7957, 0.2046], ["O", 0.2126, 0.2061, 0.1419], ["O", 0.7349, 0.7535, 0.4675], ["O", 0.6176, 0.4837, 0.0007], ["O", 0.2066, 0.9276, 0.7693], ["O", 0.4003, 0.0295, 0.115]]}, "structure_after_r2scan": {"lattice_angstrom": [[11.212, 0.081, -0.046], [0.081, 11.152, -0.062], [-0.046, -0.062, 11.071]], "sites_fractional": [["O", 0.6988, 0.1083, 0.6147], ["Zr", 0.8581, 0.5402, 0.706], ["Zr", 0.1369, 0.251, 0.318], ["O", 0.798, 0.6388, 0.0858], ["Zr", 0.4028, 0.2036, 0.158], ["O", 0.0315, 0.9109, 0.6014], ["O", 0.9569, 0.6911, 0.6876], ["Zr", 0.493, 0.3483, 0.9187], ["O", 0.5166, 0.7324, 0.4646], ["O", 0.17, 0.396, 0.8519], ["Zr", 0.8958, 0.0936, 0.9619], ["O", 0.8024, 0.266, 0.9938], ["O", 0.1732, 0.3434, 0.487], ["O", 0.8259, 0.5913, 0.3147], ["Zr", 0.0532, 0.8184, 0.7751], ["Zr", 0.7081, 0.2454, 0.1549], ["O", 0.7764, 0.212, 0.3391], ["O", 0.36, 0.3712, 0.6779], ["Zr", 0.8649, 0.0096, 0.6403], ["O", 0.0111, 0.7726, 0.945], ["O", 0.7575, 0.8729, 0.6838], ["Zr", 0.6545, 0.6812, 0.9725], ["O", 0.3017, 0.6997, 0.1741], ["O", 0.3973, 0.394, 0.1514], ["O", 0.5596, 0.2509, 0.2753], ["O", 0.7741, 0.0813, 0.1292], ["O", 0.3425, 0.2491, 0.9659], ["O", 0.5857, 0.3408, 0.7625], ["O", 0.867, 0.9985, 0.4577], ["O", 0.3919, 0.4901, 0.4672], ["Zr", 0.1605, 0.3589, 0.0366], ["Zr", 0.2685, 0.5184, 0.7521], ["Zr", 0.3212, 0.2467, 0.5388], ["O", 0.6019, 0.7509, 0.8108], ["O", 0.1906, 0.1748, 0.691], ["O", 0.0113, 0.1427, 0.2609], ["O", 0.3357, 0.259, 0.3399], ["Zr", 0.64, 0.1746, 0.4542], ["O", 0.0316, 0.6886, 0.1538], ["Zr", 0.5218, 0.4613, 0.6102], ["O", 0.5051, 0.2912, 0.5079], ["O", 0.8491, 0.3836, 0.809], ["O", 0.8795, 0.8553, 0.2593], ["O", 0.7461, 0.0898, 0.8399], ["O", 0.2003, 0.6841, 0.8355], ["Zr", 0.4003, 0.564, 0.0862], ["La", 0.2476, 0.0578, 0.9479], ["O", 0.2859, 0.8519, 0.5443], ["O", 0.2686, 0.8584, 0.0122], ["Zr", 0.6425, 0.937, 0.8307], ["Zr", 0.4717, 0.4091, 0.3306], ["O", 0.5237, 0.8885, 0.6495], ["Zr", 0.0697, 0.4877, 0.5094], ["Zr", 0.9804, 0.5252, 0.2188], ["O", 0.375, 0.8689, 0.3213], ["Zr", 0.0605, 0.2773, 0.7598], ["O", 0.785, 0.5939, 0.8667], ["O", 0.9657, 0.9755, 0.0733], ["Zr", 0.7449, 0.2521, 0.7269], ["Zr", 0.8784, 0.04, 0.2786], ["O", 0.222, 0.5367, 0.0391], ["O", 0.3743, 0.0733, 0.5654], ["O", 0.3961, 0.4966, 0.9038], ["O", 0.0802, 0.6158, 0.3768], ["Zr", 0.8906, 0.8029, 0.0842], ["Zr", 0.1935, 0.0048, 0.5909], ["O", 0.6266, 0.4841, 0.4097], ["O", 0.6745, 0.5659, 0.647], ["La", 0.3013, 0.6772, 0.4118], ["O", 0.1997, 0.5838, 0.5946], ["Zr", 0.6437, 0.6702, 0.3239], ["Zr", 0.8014, 0.4177, 0.4004], ["O", 0.9534, 0.9727, 0.8188], ["La", 0.9313, 0.7626, 0.448], ["Zr", 0.635, 0.7442, 0.6165], ["Zr", 0.4191, 0.85, 0.1489], ["O", 0.4307, 0.601, 0.6879], ["O", 0.5764, 0.0224, 0.3997], ["O", 0.743, 0.3311, 0.5601], ["O", 0.491, 0.5771, 0.2526], ["Zr", 0.1657, 0.7083, 0.0294], ["O", 0.7359, 0.8529, 0.9757], ["O", 0.5581, 0.2339, 0.046], ["Zr", 0.4522, 0.9262, 0.4799], ["O", 0.1328, 0.412, 0.2141], ["O", 0.8852, 0.5336, 0.5216], ["O", 0.4719, 0.7143, 0.0067], ["O", 0.1735, 0.1164, 0.4516], ["La", 0.3834, 0.7991, 0.7973], ["O", 0.022, 0.4359, 0.6782], ["O", 0.7963, 0.4028, 0.1903], ["O", 0.9193, 0.1807, 0.691], ["O", 0.4787, 0.9686, 0.8821], ["O", 0.9866, 0.4532, 0.0404], ["O", 0.9785, 0.3852, 0.3661], ["O", 0.0512, 0.2026, 0.9339], ["Zr", 0.8114, 0.4519, 0.9898], ["O", 0.593, 0.7859, 0.1982], ["O", 0.2121, 0.2068, 0.1409], ["O", 0.7344, 0.7526, 0.4651], ["O", 0.6131, 0.4849, 0.003], ["O", 0.2062, 0.9313, 0.7719], ["O", 0.3991, 0.0298, 0.1217]]}, "run_times": ["r²SCAN and HSE06 on the channel's crystal in our DFT code (4 atoms): 11 s on 16 vCPUs (Intel Xeon).", "melt, quench and vibrations of the glass with PET-MAD, 6 runs (103 atoms): 1,222 to 3,414 s each on 4 vCPUs (AMD EPYC, Intel Xeon).", "r²SCAN relaxation of the glass in our DFT code, 6 runs (103 atoms): 112 to 885 s each on 16 vCPUs (AMD EPYC, Intel Xeon).", "levels of the glass in our DFT code, once with HSE06 and twice with dielectric-dependent PBE0, 6 runs (103 atoms): 249 to 346 s each on 16 vCPUs (AMD EPYC, Intel Xeon).", "melt and quench of the insulator on the channel with PET-MAD, 10 runs (283 atoms): 774 to 5,680 s each on 16 vCPUs (AMD EPYC, Intel Xeon).", "r²SCAN relaxation of the stack in our DFT code, 10 runs (373 atoms): 333 to 715 s each on 16 vCPUs (AMD EPYC, Intel Xeon)."]}